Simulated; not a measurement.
{"material": "HfO2 with Al on 6.25% of the cation sites and Ta on 6.25% of the cation sites, stress-free", "series": ["Fluorite oxides with 2 Al on cation sites and 2 Ta on cation sites, in a cell of 32 formula units, stress-free: the host changes", "HfO2 with 2 Al on cation sites and 2 X on cation sites, in a cell of 32 formula units, stress-free: the element X changes", "HfO2 with n Al on cation sites and n Ta on cation sites, in a cell of 32 formula units, stress-free: the number n changes", "HfO2 with 2 X on cation sites and 2 Ta on cation sites, in a cell of 32 formula units, stress-free: the element X changes"], "method": "Plane-wave PAW DFT in our DFT code, with static nuclei, in a neutral periodic cell of 32 formula units, Hf28Al2Ta2O64. Structures were searched with the learned potential PET-MAD, which also proposed the steps, and relaxed on r²SCAN+rVV10's forces at the k-point (¼, ¼, ¼). Values in r²SCAN, PBEsol and LDA are each relaxed again in that functional, on its own lattice, and HSE06's are single points on the r²SCAN+rVV10 structures. Energies, gaps and charges are taken on four k-points that include Γ, after a search for lower electronic states, which also tries spin in the main method, and in the others if the gap is narrow. A gap is between the last filled and the first empty level there, a defect's included. The smooth cutoff is centred at 570 eV, or 510 eV in HSE06. The cell's edges are free and its angles held, but for the monoclinic phase's own. The polar phase's long axis is a, its polar and spacer layers alternate along b, and its polar axis is c. Space groups are those of the pure oxides. Each phase was tested for a plateau by relaxing its atoms further, towards 0.001 eV/Å, and then its cell if they moved, and any fall of over 0.5 meV per formula unit was kept. The cations are in one fixed quasi-random arrangement. Coordinations are Hoppe's effective ones, with their weighted bond lengths. The search for the tetragonal phase leans against forms in which Hf and Zr lose their eighth bond, and of two searches for a sevenfold phase, one that keeps it whole is preferred to one that half collapses. Two cells' levels are lined up by the mean electrostatic potential at their O atoms. There is no vibrational, surface or interface energy.", "known_errors": ["The checks against measurements give mean differences, for r²SCAN+rVV10 unless another method is named. Our marks were set beforehand. A value's is in brackets, and changes between compositions or stresses have to be within 50% of their size, with 80% going the right way.", "The polar phase's lattice constants, against measured ones of HfO2 with Ce, Y or Zr and of ZrO2: 0.6% off on 16 values (mark 1%). This met our marks.", "The HSE06 gap, against a film of Hf0.5Zr0.5O2: 6% too high on 1 value (mark 10%). This met our marks.", "The tetragonal phase's energy over the monoclinic's at 0 K, against the heats of that change in hot HfO2 and ZrO2: 28% too high on 2 values (mark 30%); the change is 98% off. This missed our marks.", "Whether the dopants with which one lab found a high remanent polarisation (Y, La, Sr, Ba, Nd, Sm and Er) favour polar over monoclinic HfO2, at 6.25%, more than those with a low one (Al, Ga, In, Mg, Co and Ni): 42 of 42 pairs go the right way. This met our marks. The order within either group wasn't tested.", "Which way HfO2's phases move with more Y, Sr, Ba, Mg or Ce, against experiment: 5 of 6 go the right way. This met our marks. The wrong one is Mg's.", "Other dopants weren't checked, nor the effects of vacancies or strain.", "VASP's r²SCAN+rVV10 differs by 6% on 23 energies (of 36 meV per formula unit on average).", "In undoped crystals, on 33 energies (of 47 meV per formula unit on average), the differences from the RPA are 6% for r²SCAN+rVV10, 33% for r²SCAN, 13% for PBEsol, 35% for LDA and 50% for HSE06.", "A doped cell's stress-free phases are searched twice, the second time harder. So a lower form may remain.", "Another quasi-random arrangement of the dopants changed 84 energies between phases by 24% on average, and 28 meV per formula unit at most."], "doubts": ["Some of these results are doubtful; see the notes after them."], "energy_over_the_polar_phase_meV_per_formula_unit": {"monoclinic (P2₁/c)": {"r²SCAN+rVV10": -46.5, "r²SCAN": -62.5, "PBEsol": -61.5, "LDA": -51.8, "HSE06": -70.9, "methods_agree_on_the_sign": "yes"}, "antipolar orthorhombic (Pbca)": {"r²SCAN+rVV10": -0.4, "r²SCAN": 6.1, "PBEsol": 0.5, "LDA": -3.3, "HSE06": 9.4, "methods_agree_on_the_sign": "no"}, "tetragonal (P4₂/nmc)": {"r²SCAN+rVV10": 27.0, "r²SCAN": 18.8, "PBEsol": 23.8, "LDA": 29.6, "HSE06": 14.4, "methods_agree_on_the_sign": "yes"}, "non-polar orthorhombic (Pbcn)": {"r²SCAN+rVV10": 23.7, "r²SCAN": -15.7, "PBEsol": 25.3, "LDA": 78.7, "HSE06": -36.0, "methods_agree_on_the_sign": "no"}}, "lowest_of_these": {"r²SCAN+rVV10": "monoclinic", "r²SCAN": "monoclinic", "PBEsol": "monoclinic", "LDA": "monoclinic", "HSE06": "monoclinic"}, "r²SCAN+rVV10_over_the_polar_phase_in_two_other_quasi_random_arrangements_searched_once_meV_per_formula_unit": [{"monoclinic": -52.6, "antipolar": -11.0, "tetragonal": 22.7, "Pbcn": 18.8}, {"monoclinic": -40.8, "antipolar": 3.6, "tetragonal": 33.2, "Pbcn": 22.6}], "changes": {"from": "HfO2, stress-free", "the monoclinic (P2₁/c) phase's energy over the polar phase's, in meV per formula unit": {"r²SCAN+rVV10": -2.3, "r²SCAN": -0.8, "PBEsol": -0.7, "LDA": -2.2, "HSE06": -1.6, "methods_agree_on_the_sign": "too close to tell"}, "the antipolar orthorhombic (Pbca) phase's energy over the polar phase's, in meV per formula unit": {"r²SCAN+rVV10": 19.4, "r²SCAN": 22.1, "PBEsol": 17.2, "LDA": 15.3, "HSE06": 22.8, "methods_agree_on_the_sign": "yes"}, "the tetragonal (P4₂/nmc) phase's energy over the polar phase's, in meV per formula unit": {"r²SCAN+rVV10": -54.3, "r²SCAN": -63.9, "PBEsol": -51.5, "LDA": -38.7, "HSE06": -62.8, "methods_agree_on_the_sign": "yes"}, "the non-polar orthorhombic (Pbcn) phase's energy over the polar phase's, in meV per formula unit": {"r²SCAN+rVV10": -42.2, "r²SCAN": -36.1, "PBEsol": -37.3, "LDA": -44.3, "HSE06": -31.9, "methods_agree_on_the_sign": "yes"}, "the polar phase's gap, in eV": {"r²SCAN+rVV10": -0.7, "r²SCAN": -0.7, "PBEsol": -0.6, "LDA": -0.61, "HSE06": -0.7, "methods_agree_on_the_sign": "yes"}, "the polar phase's last filled and first empty levels, in eV": {"HSE06": [0.1, -0.61]}}, "phases": {"polar orthorhombic (Pca2₁)": {"search": "PET-MAD relaxed 51 starts, of which 51 kept this phase, and r²SCAN+rVV10 refined 2.", "r²SCAN+rVV10": {"a_b_c_A": [5.233, 4.979, 5.021], "volume_per_cation_site_A3": 32.71, "by_element": {"Al": {"coordination": 5.6, "bond_A": 1.964, "bader_charge_e": 2.6}, "Hf": {"coordination": 6.7, "bond_A": 2.124, "bader_charge_e": 2.73}, "Ta": {"coordination": 6.5, "bond_A": 2.035, "bader_charge_e": 3.04}, "O": {"coordination": 3.3, "bond_A": 2.106, "bader_charge_e": -1.37}}, "mean_anion_shifts_from_fluorite_A": {"tetragonal_along_a": 0.371, "polar_along_c": 0.258, "antipolar_along_c": 0.283}, "rms_shift_from_the_pure_phase_A": 0.1}, "r²SCAN": {"a_b_c_A": [5.256, 4.991, 5.036]}, "PBEsol": {"a_b_c_A": [5.23, 4.981, 5.019]}, "LDA": {"a_b_c_A": [5.178, 4.941, 4.975]}, "gap_eV": {"r²SCAN+rVV10": 4.28, "r²SCAN": 4.28, "PBEsol": 3.78, "LDA": 3.76, "HSE06": 5.44}}, "monoclinic (P2₁/c)": {"search": "PET-MAD relaxed 51 starts, of which 51 kept this phase, and r²SCAN+rVV10 refined 2.", "r²SCAN+rVV10": {"a_b_c_A": [5.272, 5.068, 5.123], "angles_deg": [90.0, 90.0, 99.0], "volume_per_cation_site_A3": 33.8, "by_element": {"Al": {"coordination": 5.4, "bond_A": 1.948, "bader_charge_e": 2.6}, "Hf": {"coordination": 6.6, "bond_A": 2.119, "bader_charge_e": 2.72}, "Ta": {"coordination": 6.6, "bond_A": 2.038, "bader_charge_e": 3.04}, "O": {"coordination": 3.3, "bond_A": 2.104, "bader_charge_e": -1.37}}}, "r²SCAN": {"a_b_c_A": [5.298, 5.087, 5.124], "angles_deg": [90.0, 90.0, 99.1]}, "PBEsol": {"a_b_c_A": [5.27, 5.07, 5.126], "angles_deg": [90.0, 90.0, 99.2]}, "LDA": {"a_b_c_A": [5.214, 5.023, 5.091], "angles_deg": [90.0, 90.0, 99.2]}, "gap_eV": {"r²SCAN+rVV10": 4.09, "r²SCAN": 4.12, "PBEsol": 3.59, "LDA": 3.56, "HSE06": 5.22}, "last_filled_and_first_empty_levels'_shifts_from_the_polar_phase_eV": {"HSE06": [0.05, -0.17]}}, "antipolar orthorhombic (Pbca)": {"search": "PET-MAD relaxed 51 starts, of which 51 kept this phase, and r²SCAN+rVV10 refined 2.", "r²SCAN+rVV10": {"a_b_c_A": [5.189, 4.959, 5.024], "volume_per_cation_site_A3": 32.32, "by_element": {"Al": {"coordination": 5.4, "bond_A": 1.976, "bader_charge_e": 2.6}, "Hf": {"coordination": 6.8, "bond_A": 2.13, "bader_charge_e": 2.73}, "Ta": {"coordination": 6.7, "bond_A": 2.045, "bader_charge_e": 3.04}, "O": {"coordination": 3.4, "bond_A": 2.112, "bader_charge_e": -1.37}}}, "r²SCAN": {"a_b_c_A": [5.199, 4.973, 5.04]}, "PBEsol": {"a_b_c_A": [5.189, 4.96, 5.022]}, "LDA": {"a_b_c_A": [5.147, 4.918, 4.977]}, "gap_eV": {"r²SCAN+rVV10": 4.19, "r²SCAN": 4.18, "PBEsol": 3.7, "LDA": 3.69, "HSE06": 5.34}, "last_filled_and_first_empty_levels'_shifts_from_the_polar_phase_eV": {"HSE06": [-0.06, -0.15]}}, "tetragonal (P4₂/nmc)": {"search": "PET-MAD relaxed 59 starts, of which 59 kept this phase, and r²SCAN+rVV10 refined 2.", "r²SCAN+rVV10": {"a_b_c_A": [5.221, 5.026, 5.063], "volume_per_cation_site_A3": 33.21, "by_element": {"Al": {"coordination": 4.0, "bond_A": 1.799, "bader_charge_e": 2.59}, "Hf": {"coordination": 6.3, "bond_A": 2.114, "bader_charge_e": 2.73}, "Ta": {"coordination": 6.3, "bond_A": 2.029, "bader_charge_e": 3.04}, "O": {"coordination": 3.0, "bond_A": 2.085, "bader_charge_e": -1.37}}, "rms_shift_from_the_pure_phase_A": 0.33, "share_of_Hf_and_Zr_with_eight_bonds_of_those_that_vacancies_allow": 0.29}, "r²SCAN": {"a_b_c_A": [5.245, 5.042, 5.082]}, "PBEsol": {"a_b_c_A": [5.217, 5.031, 5.073]}, "LDA": {"a_b_c_A": [5.147, 4.984, 5.015]}, "gap_eV": {"r²SCAN+rVV10": 4.3, "r²SCAN": 4.34, "PBEsol": 3.8, "LDA": 3.71, "HSE06": 5.44}, "last_filled_and_first_empty_levels'_shifts_from_the_polar_phase_eV": {"HSE06": [-0.16, -0.15]}}, "non-polar orthorhombic (Pbcn)": {"search": "PET-MAD relaxed 51 starts, of which 51 kept this phase, and r²SCAN+rVV10 refined 2.", "r²SCAN+rVV10": {"a_b_c_A": [5.67, 4.866, 5.16], "volume_per_cation_site_A3": 35.59, "by_element": {"Al": {"coordination": 5.9, "bond_A": 1.954, "bader_charge_e": 2.6}, "Hf": {"coordination": 5.8, "bond_A": 2.077, "bader_charge_e": 2.74}, "Ta": {"coordination": 5.8, "bond_A": 1.983, "bader_charge_e": 3.05}, "O": {"coordination": 2.9, "bond_A": 2.061, "bader_charge_e": -1.37}}}, "r²SCAN": {"a_b_c_A": [5.701, 4.868, 5.18]}, "PBEsol": {"a_b_c_A": [5.674, 4.87, 5.159]}, "LDA": {"a_b_c_A": [5.597, 4.849, 5.105]}, "gap_eV": {"r²SCAN+rVV10": 4.6, "r²SCAN": 4.58, "PBEsol": 4.09, "LDA": 4.12, "HSE06": 5.74}, "last_filled_and_first_empty_levels'_shifts_from_the_polar_phase_eV": {"HSE06": [-0.27, 0.04]}}}, "r²SCAN+rVV10_structure_of_the_polar_phase": {"cell_A": [[10.467, 0.0, 0.0], [0.0, 9.958, 0.0], [0.0, 0.0, 10.042]], "fractional_positions": {"Al": "0.0304 0.9973 0.0157; 0.5346 0.4948 0.5133", "Hf": "0.0181 0.0117 0.4956; 0.9836 0.2359 0.2416; 0.9831 0.2363 0.7517; 0.0137 0.5111 0.9996; 0.0100 0.5073 0.5013; 0.9819 0.7452 0.2520; 0.9828 0.7496 0.7552; 0.2364 0.0099 0.2477; 0.2293 0.0081 0.7532; 0.2611 0.2400 0.9979; 0.2691 0.2479 0.4996; 0.2309 0.5067 0.7474; 0.2682 0.7440 0.9941; 0.2632 0.7406 0.4984; 0.5109 0.0077 0.0026; 0.5144 0.0099 0.4966; 0.4860 0.2501 0.2562; 0.4830 0.2426 0.7493; 0.5167 0.5100 0.9950; 0.4830 0.7371 0.2511; 0.7338 0.0104 0.2449; 0.7322 0.0103 0.7521; 0.7649 0.2408 0.9986; 0.7679 0.2412 0.4977; 0.7291 0.5086 0.2531; 0.7362 0.5083 0.7488; 0.7696 0.7503 0.0018; 0.7623 0.7424 0.5012", "Ta": "0.2297 0.5106 0.2480; 0.4839 0.7337 0.7384", "O": "0.1346 0.1413 0.1231; 0.1187 0.1485 0.3728; 0.1353 0.1461 0.6249; 0.1066 0.1357 0.8793; 0.0679 0.4126 0.1810; 0.1847 0.4153 0.4222; 0.0664 0.4079 0.6773; 0.1819 0.4110 0.9277; 0.1398 0.6429 0.1278; 0.1068 0.6406 0.3739; 0.1354 0.6431 0.6243; 0.1157 0.6465 0.8760; 0.0680 0.9099 0.1784; 0.1840 0.9093 0.4249; 0.0699 0.9083 0.6731; 0.1794 0.9109 0.9341; 0.3846 0.1162 0.1277; 0.3677 0.1117 0.3766; 0.3834 0.1018 0.6266; 0.3603 0.1058 0.8769; 0.3110 0.3497 0.1853; 0.4370 0.3556 0.4354; 0.3151 0.3393 0.6812; 0.4300 0.3421 0.9301; 0.3805 0.6008 0.1189; 0.3426 0.6189 0.3566; 0.3986 0.6042 0.6082; 0.3689 0.6073 0.8627; 0.3221 0.8462 0.1675; 0.4302 0.8425 0.4274; 0.3184 0.8304 0.6855; 0.4354 0.8380 0.9167; 0.6339 0.1459 0.1247; 0.6170 0.1461 0.3740; 0.6329 0.1407 0.6247; 0.6062 0.1435 0.8764; 0.5662 0.4111 0.1738; 0.6809 0.4096 0.4340; 0.5678 0.4098 0.6783; 0.6834 0.4131 0.9270; 0.6336 0.6474 0.1235; 0.6005 0.6318 0.3802; 0.6325 0.6425 0.6253; 0.6111 0.6518 0.8683; 0.5648 0.9103 0.1814; 0.6815 0.9099 0.4282; 0.5617 0.8972 0.6783; 0.6812 0.9149 0.9336; 0.8921 0.0987 0.1088; 0.8682 0.1046 0.3672; 0.8848 0.1031 0.6193; 0.8498 0.1224 0.8611; 0.8161 0.3378 0.1816; 0.9341 0.3387 0.4256; 0.8186 0.3427 0.6740; 0.9325 0.3455 0.9291; 0.8854 0.6066 0.1273; 0.8585 0.6071 0.3774; 0.8848 0.6089 0.6278; 0.8646 0.6130 0.8774; 0.8142 0.8386 0.1841; 0.9321 0.8408 0.4319; 0.8136 0.8404 0.6825; 0.9357 0.8574 0.9340"}}, "notes_on_the_results": {"doubts": ["The cell that is listed as tetragonal is so only on average. It has distorted with the cell's own period, and only 29% of the Hf and Zr that could have eight bonds keep them. An undistorted tetragonal phase would lie higher."]}, "run_times": ["one phase's search with PET-MAD, and its r²SCAN+rVV10 relaxations in our DFT code, 10 runs (96 atoms): 192 to 509 s each on 4 vCPUs (AMD EPYC).", "tighter r²SCAN+rVV10 relaxations of the phases in our DFT code, 15 runs (96 atoms): 68 to 443 s each on 8 vCPUs (AMD EPYC, Intel Xeon).", "r²SCAN+rVV10 single points in our DFT code, with a search for lower electronic states and Bader charges (96 atoms): 1,582 s on 16 vCPUs (Intel Xeon).", "the phases, bands and saddle relaxed again in r²SCAN, in our DFT code, with steps from PET-MAD (96 atoms): 5,693 s on 8 vCPUs (Intel Xeon).", "tighter r²SCAN relaxations of the phases in our DFT code (96 atoms): 544 s on 8 vCPUs (Intel Xeon).", "r²SCAN single points in our DFT code, with a search for lower electronic states (96 atoms): 2,853 s on 8 vCPUs (Intel Xeon).", "the phases, bands and saddle relaxed again in PBEsol, in our DFT code, with steps from PET-MAD (96 atoms): 1,278 s on 8 vCPUs (Intel Xeon).", "tighter PBEsol relaxations of the phases in our DFT code (96 atoms): 264 s on 8 vCPUs (Intel Xeon).", "PBEsol single points in our DFT code, with a search for lower electronic states (96 atoms): 379 s on 8 vCPUs (Intel Xeon).", "the phases, bands and saddle relaxed again in LDA, in our DFT code, with steps from PET-MAD (96 atoms): 1,625 s on 8 vCPUs (Intel Xeon).", "tighter LDA relaxations of the phases in our DFT code (96 atoms): 315 s on 8 vCPUs (Intel Xeon).", "LDA single points in our DFT code, with a search for lower electronic states (96 atoms): 505 s on 8 vCPUs (Intel Xeon).", "HSE06 single points in our DFT code, with a search for lower electronic states (96 atoms): 5,361 s on 16 vCPUs (Intel Xeon).", "one phase's search with PET-MAD, and its r²SCAN+rVV10 relaxations in our DFT code, 10 runs (96 atoms): 222 to 1,095 s each on 8 vCPUs (AMD EPYC, Intel Xeon).", "r²SCAN+rVV10 single points in our DFT code, with a search for lower electronic states, 2 runs (96 atoms): 189 to 377 s each on 16 vCPUs (AMD EPYC, Intel Xeon Platinum 8375C).", "HSE06 single points in our DFT code, with a search for lower electronic states (96 atoms): 103 s on one H100."]}